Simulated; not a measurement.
{"formula": "ZnNi2AsO6", "space_group": "P1", "property": "infrared spectrum", "method": {"name": "r²SCAN+U (U = 2.4 eV on Ni), from the harmonic vibrations at Γ and the Born charges, with those charges from Berry phases, and with the electronic permittivity in HSE06", "program": "dft", "known_error": "In our tests of r²SCAN on 200 measured infrared and Raman lines of 41 crystals, half of the frequencies were within 1.6% and nine in ten within 7%, soft ones worst, but no intensity was compared with a measurement; none of those tests was on a magnet."}, "notes": ["In our tests HSE06's electronic permittivity was 5% below the measured one in MnO, and 7 to 25% below PBEsol+U's in four oxides.", "By symmetry, the optical modes are 27A, seen in both Raman and infrared spectra.", "Only a few kinds of bond are examined in naming a mode's motion, so it may also stretch others.", "The lines are at their harmonic, transverse frequencies. Stability away from Γ wasn't calculated. Intensities are areas, averaged over directions and for a mole of the formula as it's written. A relative one has the largest as 100. Only the main shares of the kinetic energy are given.", "The remaining notes are on the crystal's structure and ground state.", "In our tests on oxides of divalent Mn or Ni, the gap in r²SCAN with a U was mostly too narrow, by up to 1.8 eV.", "r²SCAN+U can choose the wrong magnetic order, or give one to a crystal that really has none."], "caution": "Some of these results are doubtful; see the notes after them.", "values": {"infrared_active_lines": 27, "strongest_line_cm-1": 576, "its_intensity_km_per_mol": 944, "total_intensity_km_per_mol": 6102, "highest_polar_longitudinal_frequency_cm-1": 722, "lines": [{"frequency_cm-1": 128, "symmetry": "A", "relative_intensity": 13, "raman_active": true, "kinetic_energy": "Zn 76%"}, {"frequency_cm-1": 193, "symmetry": "A", "relative_intensity": 3, "raman_active": true, "kinetic_energy": "Zn 72%"}, {"frequency_cm-1": 201, "symmetry": "A", "relative_intensity": 7, "raman_active": true, "kinetic_energy": "Zn 74%"}, {"frequency_cm-1": 222, "symmetry": "A", "relative_intensity": 21, "raman_active": true, "kinetic_energy": "Ni 66%, As 16%"}, {"frequency_cm-1": 229, "symmetry": "A", "relative_intensity": 7, "raman_active": true, "kinetic_energy": "Ni 77%, As 17%"}, {"frequency_cm-1": 242, "symmetry": "A", "relative_intensity": 2, "raman_active": true, "kinetic_energy": "Ni 78%, As 16%"}, {"frequency_cm-1": 283, "symmetry": "A", "relative_intensity": 17, "raman_active": true, "kinetic_energy": "Ni 47%, O 35%, As 18%"}, {"frequency_cm-1": 302, "symmetry": "A", "relative_intensity": 8, "raman_active": true, "kinetic_energy": "O 65%, Ni 23%"}, {"frequency_cm-1": 315, "symmetry": "A", "relative_intensity": 9, "raman_active": true, "kinetic_energy": "O 84%"}, {"frequency_cm-1": 346, "symmetry": "A", "relative_intensity": 30, "raman_active": true, "kinetic_energy": "Ni 35%, As 33%, O 30%"}, {"frequency_cm-1": 357, "symmetry": "A", "relative_intensity": 70, "raman_active": true, "kinetic_energy": "O 82%", "motion": "stretches Ni–O"}, {"frequency_cm-1": 375, "symmetry": "A", "relative_intensity": 5, "raman_active": true, "kinetic_energy": "Ni 38%, As 36%, O 24%"}, {"frequency_cm-1": 385, "symmetry": "A", "relative_intensity": 22, "raman_active": true, "kinetic_energy": "O 82%", "motion": "stretches Ni–O"}, {"frequency_cm-1": 398, "symmetry": "A", "relative_intensity": 13, "raman_active": true, "kinetic_energy": "O 69%, As 17%"}, {"frequency_cm-1": 442, "symmetry": "A", "relative_intensity": 19, "raman_active": true, "kinetic_energy": "O 92%"}, {"frequency_cm-1": 446, "symmetry": "A", "relative_intensity": 27, "raman_active": true, "kinetic_energy": "O 91%"}, {"frequency_cm-1": 456, "symmetry": "A", "relative_intensity": 15, "raman_active": true, "kinetic_energy": "O 95%"}, {"frequency_cm-1": 473, "symmetry": "A", "relative_intensity": 73, "raman_active": true, "kinetic_energy": "O 85%", "motion": "stretches Ni–O"}, {"frequency_cm-1": 544, "symmetry": "A", "relative_intensity": 49, "raman_active": true, "kinetic_energy": "O 90%", "motion": "stretches Ni–O and As–O"}, {"frequency_cm-1": 548, "symmetry": "A", "relative_intensity": 85, "raman_active": true, "kinetic_energy": "O 89%", "motion": "stretches Ni–O"}, {"frequency_cm-1": 561, "symmetry": "A", "relative_intensity": 7, "raman_active": true, "kinetic_energy": "O 96%", "motion": "stretches Ni–O"}, {"frequency_cm-1": 570, "symmetry": "A", "relative_intensity": 20, "raman_active": true, "kinetic_energy": "O 96%", "motion": "stretches Ni–O"}, {"frequency_cm-1": 576, "symmetry": "A", "relative_intensity": 100, "raman_active": true, "kinetic_energy": "O 74%, Ni 19%", "motion": "stretches Ni–O"}, {"frequency_cm-1": 617, "symmetry": "A", "relative_intensity": 15, "raman_active": true, "kinetic_energy": "O 97%", "motion": "stretches Ni–O and As–O"}, {"frequency_cm-1": 668, "symmetry": "A", "relative_intensity": 0, "raman_active": true, "kinetic_energy": "O 98%", "motion": "stretches Ni–O and As–O"}, {"frequency_cm-1": 675, "symmetry": "A", "relative_intensity": 3, "raman_active": true, "kinetic_energy": "O 96%", "motion": "stretches Ni–O and As–O"}, {"frequency_cm-1": 707, "symmetry": "A", "relative_intensity": 6, "raman_active": true, "kinetic_energy": "O 98%", "motion": "stretches As–O"}]}, "structure": {"cell": {"a": 4.888, "b": 4.946, "c": 5.302, "alpha": 116.77, "beta": 90.06, "gamma": 118.56}, "sites": [["Zn", "1a", 0, 0, 0], ["Ni", "1a", 0.213, 0.4283, 0.6292], ["Ni", "1a", 0.7256, 0.4585, 0.1721], ["As", "1a", 0.5263, 0.0507, 0.5714], ["O", "1a", 0.1585, 0.6006, 0.3846], ["O", "1a", 0.3258, 0.2523, 0.8356], ["O", "1a", 0.422, 0.2279, 0.3734], ["O", "1a", 0.6029, 0.9461, 0.845], ["O", "1a", 0.7815, 0.9437, 0.3626], ["O", "1a", 0.9125, 0.5119, 0.8295]], "relaxed_in": "r²SCAN+U (U = 2.4 eV on Ni)", "starting_structure": "a calculated one from the Alexandria database"}, "ground_state": {"method": "r²SCAN+U", "program": "dft", "energy_above_hull_meV_per_atom": 43, "magnetic_order": "antiferromagnetic"}, "notes_on_the_results": {"notes": ["The second strongest line, at 548 cm⁻¹, is 85% as strong as the strongest, so a small error could make them change places.", "The Born charges, as means over directions and each element's atoms, are 2.54 for Zn, 2.20 for Ni, 4.57 for As and −1.92 for O. A line's dipole needn't follow from the mean Born charges, since their principal values run from 1.57 to 2.63 for Ni, from 3.27 to 5.55 for As and from −3.00 to −0.98 for O."]}, "run_times": {"this_property": ["r²SCAN+U finite-difference Γ-point phonons with their ground state (20 atoms, 200 k-points, spin-polarised): 21 min on 16 vCPUs (AMD EPYC).", "r²SCAN+U single point with Berry-phase polarisation, 61 runs (20 atoms, 280 k-points, spin-polarised): 30 s to 2.9 min each on 16 vCPUs, summing to 80 min.", "HSE06 single point (20 atoms, 48 k-points, spin-polarised): 17 min on 16 vCPUs (Intel Xeon).", "HSE06 DFPT permittivity and Born charges with their ground state (20 atoms, 48 k-points, further k-points of its own for the field's response, spin-polarised): 13 min on 32 vCPUs (Intel Xeon).", "Together these used 38 vCPU-hours."]}}